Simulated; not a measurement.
{"formula": "Co2Zn", "space_group": "Cmcm", "property": "magnetic ground state among collinear orders", "method": {"name": "r²SCAN", "program": "dft", "known_error": "On metals of V to Ni other than oxides and halides in our tests, it told rightly whether a magnet has a net moment or is an antiferromagnet in 82 of 96, made strong magnets' net moments 14% too large on average, and gave moments to 13 of 22 that have no magnetic order. Its competing phases and elements may have used any of our builds. Put on one zero, their energies agreed within 0.13 meV per atom in nine of ten, but about one magnetic run in fifty ended in another state."}, "notes": ["The moments are spins alone, and a site's is that within a sphere whose radius is about 0.4 of its atom's shortest bond.", "A label such as Co1 counts that element's sites, in the structure's order.", "r²SCAN puts the magnetic metals Cr, Fe and Co too low in energy beside many of their compounds, so one that has been made can seem unstable, most of all where that element is among its competing phases.", "Plain r²SCAN's moments in the antiferromagnetic metals that we tested were about right where the measured ones are large, but 1 to 2 μB too high where those are about 2 μB or less. Plain r²SCAN also gives moments, small or large, to many metals that have no magnetic order."], "caution": "Some of these results are doubtful; see the notes after them.", "structure": {"cell": {"a": 2.847, "b": 12.2, "c": 4.043}, "sites": [["Co", "4c", 0, 0.0909, 0.25], ["Co", "4c", 0, 0.7453, 0.25], ["Zn", "4c", 0, 0.4186, 0.25]], "relaxed_in": "r²SCAN", "starting_structure": "a calculated one from the Alexandria database"}, "values": {"magnetic_order": "antiferromagnetic", "kind_of_order_is_decided_in_this_method": true, "net_moment_μB_per_formula_unit": 0.0, "site_moments_μB": {"Co1": [1.69, -1.69], "Co2": [2.03, -2.03]}, "list_of_orders": [{"order": "the ground state's order (spins opposed in none of the Co1–Co2 pairs at 2.36 Å, none of the Co2–Co2 pairs at 2.47 Å and all of the Co1–Co1 pairs at 3.00 Å)", "energy_meV_per_magnetic_atom": -10.2}, {"order": "parallel spins", "energy_meV_per_magnetic_atom": 0}, {"order": "spins opposed in none of the Co1–Co2 pairs at 2.36 Å, all of the Co2–Co2 pairs at 2.47 Å and all of the Co1–Co1 pairs at 3.00 Å", "energy_meV_per_magnetic_atom": 154}, {"order": "spins opposed in all of the Co1–Co2 pairs at 2.36 Å, none of the Co2–Co2 pairs at 2.47 Å and none of the Co1–Co1 pairs at 3.00 Å", "energy_meV_per_magnetic_atom": 232}]}, "ground_state": {"method": "r²SCAN", "program": "dft", "energy_above_hull_meV_per_atom": 86}, "notes_on_the_results": {"notes": ["By their coarse meshes of k-points, the list's energies can be several meV off.", "Another structure of this formula, one from Alexandria in space group I4/mmm, lies 36 meV per atom below the crystal.", "Spins are parallel out to 2.85 Å, and opposed in all of the Co1–Co1 pairs at 3.00 Å and in none of the Co1–Co2 pairs at 4.02 Å. The spins form (010) layers 1.9 to 2.2 Å apart, three up and three down.", "This is the lowest state found from 31 collinear starts. The list's distances and energies, per Co, are from rougher runs with fewer k-points, on one structure close to the final one. With the two compared states relaxed and with the full k-points, this state lies 12.5 meV per Co below parallel spins. The list leaves out further states, from +160 up.", "A start with parallel spins that is relaxed from this order's structure ends 6.7 meV per Co above it. So the larger difference holds a change of structure, and isn't only a coupling of the spins."]}}